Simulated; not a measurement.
{"formula": "ZnInGaO4", "crystal": "ordered InGaZnO4", "space_group": "R3m", "property": "how much a point defect lowers the lattice thermal conductivity", "of": {"defect": "Ce on Ga's site", "site": "3a (0, 0, 0.4313)", "charge": 1, "unpaired_electrons": 0, "guest's_distance_from_that_site_in_r²SCAN_Å": 0.07, "masses_amu": {"Ce": 140.1, "Ga": 69.7}, "1e20_per_cm3_as_percent_of_the_atoms": 0.12}, "series": ["Defects on Ga's site in ordered InGaZnO4, at a charge of +1, as scatterers of heat", "Ce on Ga's site in ordered InGaZnO4, at each charge, as a scatterer of heat", "Ce on Ga's site in different crystals, at a charge of +1, as a scatterer of heat"], "method": {"programs": "VASP 6.6.1 for the forces, phono3py 4.13 for three-phonon scattering and the Boltzmann equation, FourPhonon 1.3 for four-phonon scattering, and our own scripts for the sum over the three lowest branches, isotope scattering (by Tamura's formula), relaxations, force constants and T-matrix", "steps": ["The defect's spin and starting structure were taken from a separate search of ours in VASP, among several structures.", "It was relaxed in r²SCAN in supercells of 63 and 175 sites, and from r²SCAN's structure in HSE06 and in PBEsol in 63, each at that method's own lattice constants, in a uniform background charge. Its distances and stretching constants are given for the large supercell in r²SCAN, and for the small one in the other two.", "In each of those, force constants were calculated for the guest and its first neighbours, and for any far-moved or spin-bearing atoms and their neighbours, by moves of ±0.02 Å, with symmetry used for equivalent atoms. In r²SCAN's small supercell that was done for the nearest 15 atoms, out to about the second neighbours, and every method takes the outer ones' part from there. HSE06 and PBEsol take the change from the small supercell to the large one from r²SCAN. Further out, to about 9 Å, the change in the force constants comes from the defect's strain and the pure crystal's third-order constants.", "Each phonon's rate of scattering is the T-matrix's, which holds to all orders for one defect in an endless crystal (after Mingo and others, 2010). It's averaged over the defect's orientations, multiplied by the concentration, and added to the phonon's other rates. A rate that is given for a frequency is a weighted mean over the phonons within about 12% of it, each scaled to it as the fourth power (or within about 20% and as the square, for the pure crystal's). So near a sharp resonance it can be far from the rate at that very frequency. Mass and bonds interfere, so their separate parts don't add up to the whole. A resonance here is a frequency at which one scattering channel's phase shift rises through an odd multiple of π/2, where that channel scatters as strongly as it can. It may be sharp or very broad, and is counted only if the shift goes on by at least 0.1π before it falls back. The shifts are found with the crystal's spectrum smoothed over about 0.2% of its highest frequency, so a resonance that needs a sharper feature of that spectrum, such as a flat band's edge, isn't counted. In 200 tests on coarser grids of frequencies and wavevectors, 96% gave the same result within 3%. In the others the lowest resonance moved by up to 60%, or was found on only one grid.", "The pure crystal was relaxed in each method, at 0 K and with no thermal expansion. HSE06's was relaxed in r²SCAN with the hybrid's change in the forces and stress added, as found in a supercell of 63 atoms.", "Its harmonic force constants come from moving each atom by ±0.02 Å, in r²SCAN in a supercell of 224 atoms. HSE06's and PBEsol's are those, plus the method's own difference from r²SCAN in 63 atoms. Each supercell has one k-point, away from Γ, and a cutoff of 420 eV. The dipoles' long-range part has VASP's Born charges in PBEsol, and the electronic permittivity in r²SCAN from our DFT code. It's multiplied by 1.07 in HSE06 and 0.89 in PBEsol, as fitted to their distant force constants.", "Its third- and fourth-order constants were fitted to the forces in small, randomly shaken supercells, in r²SCAN and in PBEsol. HSE06 has no fit of its own. It takes r²SCAN's, with the third order multiplied by 0.97, the ratio of the two methods' cubic forces in one shaken supercell.", "The conductivity is the lattice's alone, with three-phonon, four-phonon and natural isotope scattering, and is a mean over directions unless one is named. Relaxation times were summed over a mesh of 4,761 wavevectors, except in the three lowest branches, which our own script summed over 6,000 distinct ones that crowd towards Γ. There the three- and four-phonon rates are interpolated, with the three-phonon ones near Γ calculated on meshes two and four times as fine. For longer waves than were calculated, both are taken to fall as the square of the frequency. What the full solution of the Boltzmann equation adds to the relaxation times' result was taken from a mesh of 729 wavevectors, and the tunnelling between branches was added."], "known_error": "This method missed our pass mark against measurements at 300 K. For 11 impurities that give few free carriers, r²SCAN's added thermal resistivity is typically off by a factor of 1.6, either way, where the mark was 1.5. The worst three are off by 2.5 to 3, and the conductivity itself typically by 22%. Of 21 pairs of their samples that differ clearly, 15 are in the right order. A twelfth impurity gave no result. No oxide is in that check. It's much worse for dopants that give free carriers. For five in Si, 3C-SiC and GaN, the measured added resistivity is typically four times r²SCAN's, and can be far more, probably because the carriers' own scattering is left out. So these values aren't those of a crystal with that many free carriers. The change in the force constants is cut off beyond the nearest atoms, in every method alike. Against r²SCAN's own forces for a frozen sound wave, on ten dopants, that put the bonds' part of the scattering off by about 10% in the middle of the acoustic band, and by a typical factor of 1.5 (2.7 at worst) at the lowest frequencies tested, either way. Against published calculations of 12 defects, r²SCAN's added resistivity is within 40% for nine. For three shallow dopants it's about two to four times smaller than theirs, which we haven't explained."}, "results": {"r²SCAN": {"mean_conductivity_at_300_K_without_free_carriers_W_per_m_K": {"pure": 24.6, "1e17 per cm³": 24.6, "1e18 per cm³": 24.5, "1e19 per cm³": 23.7, "1e20 per cm³": 19.6, "1e21 per cm³": 11.9}, "defects_per_cm3_that_lower_it_by": {"a tenth": 3.2e+19, "half": 8.7e+20}, "with_1e20_defects_per_cm3": {"fall_at_300_K_percent": 21, "added_thermal_resistivity_at_300_K_m_K_per_kW": 10, "conductivity_at_300_K_with_part_of_the_scattering_W_per_m_K": {"the change of mass alone": 23.1, "the change of the bonds alone": 21.3}, "other_conductivities_W_per_m_K": {"across c, at 300 K": {"pure": 27.8, "with_defects": 21.5}, "along c, at 300 K": {"pure": 18.2, "with_defects": 15.8}, "at 200 K": {"pure": 43.5, "with_defects": 31.4}, "at 400 K": {"pure": 17.2, "with_defects": 14.4}, "at 600 K": {"pure": 10.6, "with_defects": 9.39}, "with boundaries that limit free paths to 20 nm, at 300 K": {"pure": 5.76, "with_defects": 4.84}, "with boundaries that limit free paths to 100 nm, at 300 K": {"pure": 10.4, "with_defects": 7.91}, "with boundaries that limit free paths to 1000 nm, at 300 K": {"pure": 17.0, "with_defects": 12.6}}, "below_which_half_of_the_heat_is_carried_by_relaxation_times_at_300_K": {"frequency_THz": {"pure": 1.7}, "free_path_nm": {"pure": 180}}, "mean_scattering_rates_of_phonons_at_300_K_per_ns": {"0.5 THz": {"by_the_defects": 0.02, "by_their_mass_alone": 0.0061, "by_their_bonds_alone": 0.013, "in_the_pure_crystal": 1.8}, "1 THz": {"by_the_defects": 0.43, "by_their_mass_alone": 0.11, "by_their_bonds_alone": 0.21, "in_the_pure_crystal": 8.0}, "1.5 THz": {"by_the_defects": 4.2, "by_their_mass_alone": 0.69, "by_their_bonds_alone": 1.3, "in_the_pure_crystal": 21}, "2 THz": {"by_the_defects": 49, "by_their_mass_alone": 2.1, "by_their_bonds_alone": 11, "in_the_pure_crystal": 37}, "3 THz": {"by_the_defects": 72, "by_their_mass_alone": 4.8, "by_their_bonds_alone": 63, "in_the_pure_crystal": 130}, "4 THz": {"by_the_defects": 39, "by_their_mass_alone": 35, "by_their_bonds_alone": 49, "in_the_pure_crystal": 170}}}, "lowest_resonance": {"frequency_THz": 2.3}, "the_guest's_neighbours": [{"to": "1 O", "distance_Å": 2.15, "stretching_constant_eV_per_Å2": 8.9}, {"to": "3 O", "distance_Å": 2.15, "stretching_constant_eV_per_Å2": 10.1}, {"to": "1 O", "distance_Å": 2.16, "stretching_constant_eV_per_Å2": 7.7}], "Ga's_neighbours_in_the_pure_crystal": [{"to": "3 O", "distance_Å": 1.92, "stretching_constant_eV_per_Å2": 7.7}, {"to": "1 O", "distance_Å": 1.95, "stretching_constant_eV_per_Å2": 5.6}, {"to": "1 O", "distance_Å": 1.97, "stretching_constant_eV_per_Å2": 5.3}], "principal_stiffnesses_against_moving_that_atom_alone_eV_per_Å2": {"Ce": [22.2, 22.2, 23.5], "Ga in the pure crystal": [17.6, 20.7, 20.7]}}, "HSE06": {"mean_conductivity_at_300_K_without_free_carriers_W_per_m_K": {"pure": 25.5, "1e17 per cm³": 25.5, "1e18 per cm³": 25.4, "1e19 per cm³": 24.6, "1e20 per cm³": 20.6, "1e21 per cm³": 12.8}, "defects_per_cm3_that_lower_it_by": {"a tenth": 3.6e+19, "half": "over 1e21"}, "with_1e20_defects_per_cm3": {"fall_at_300_K_percent": 19, "added_thermal_resistivity_at_300_K_m_K_per_kW": 9.4, "conductivity_at_300_K_with_part_of_the_scattering_W_per_m_K": {"the change of mass alone": 23.8, "the change of the bonds alone": 22.5}, "other_conductivities_W_per_m_K": {"across c, at 300 K": {"pure": 28.7, "with_defects": 22.5}, "along c, at 300 K": {"pure": 19.1, "with_defects": 16.8}, "at 200 K": {"pure": 44.8, "with_defects": 32.9}, "at 400 K": {"pure": 17.8, "with_defects": 15.0}, "at 600 K": {"pure": 11.0, "with_defects": 9.82}, "with boundaries that limit free paths to 20 nm, at 300 K": {"pure": 5.88, "with_defects": 4.97}, "with boundaries that limit free paths to 100 nm, at 300 K": {"pure": 10.7, "with_defects": 8.22}, "with boundaries that limit free paths to 1000 nm, at 300 K": {"pure": 17.4, "with_defects": 13.1}}, "below_which_half_of_the_heat_is_carried_by_relaxation_times_at_300_K": {"frequency_THz": {"pure": 1.7}, "free_path_nm": {"pure": 180}}, "mean_scattering_rates_of_phonons_at_300_K_per_ns": {"0.5 THz": {"by_the_defects": 0.017, "by_their_mass_alone": 0.0058, "by_their_bonds_alone": 0.01, "in_the_pure_crystal": 1.7}, "1 THz": {"by_the_defects": 0.34, "by_their_mass_alone": 0.099, "by_their_bonds_alone": 0.16, "in_the_pure_crystal": 8.2}, "1.5 THz": {"by_the_defects": 3.0, "by_their_mass_alone": 0.64, "by_their_bonds_alone": 0.95, "in_the_pure_crystal": 20}, "2 THz": {"by_the_defects": 27, "by_their_mass_alone": 2.0, "by_their_bonds_alone": 6.4, "in_the_pure_crystal": 35}, "3 THz": {"by_the_defects": 71, "by_their_mass_alone": 3.9, "by_their_bonds_alone": 56, "in_the_pure_crystal": 120}, "4 THz": {"by_the_defects": 40, "by_their_mass_alone": 36, "by_their_bonds_alone": 49, "in_the_pure_crystal": 170}}}, "lowest_resonance": {"frequency_THz": 2.3}, "the_guest's_neighbours": [{"to": "3 O", "distance_Å": 2.12, "stretching_constant_eV_per_Å2": 11.0}, {"to": "1 O", "distance_Å": 2.13, "stretching_constant_eV_per_Å2": 9.0}, {"to": "1 O", "distance_Å": 2.14, "stretching_constant_eV_per_Å2": 7.8}], "Ga's_neighbours_in_the_pure_crystal": [{"to": "3 O", "distance_Å": 1.91, "stretching_constant_eV_per_Å2": 7.0}, {"to": "2 O", "distance_Å": 1.96, "stretching_constant_eV_per_Å2": 4.8}], "principal_stiffnesses_against_moving_that_atom_alone_eV_per_Å2": {"Ce": [23.5, 23.5, 24.5], "Ga in the pure crystal": [17.0, 20.2, 20.2]}}, "PBEsol": {"mean_conductivity_at_300_K_without_free_carriers_W_per_m_K": {"pure": 23.3, "1e17 per cm³": 23.3, "1e18 per cm³": 23.2, "1e19 per cm³": 22.5, "1e20 per cm³": 18.9, "1e21 per cm³": 11.6}, "defects_per_cm3_that_lower_it_by": {"a tenth": 3.7e+19, "half": 9.9e+20}, "with_1e20_defects_per_cm3": {"fall_at_300_K_percent": 19, "added_thermal_resistivity_at_300_K_m_K_per_kW": 10, "conductivity_at_300_K_with_part_of_the_scattering_W_per_m_K": {"the change of mass alone": 21.9, "the change of the bonds alone": 20.5}, "other_conductivities_W_per_m_K": {"across c, at 300 K": {"pure": 26.2, "with_defects": 20.6}, "along c, at 300 K": {"pure": 17.5, "with_defects": 15.4}, "at 200 K": {"pure": 41.0, "with_defects": 30.3}, "at 400 K": {"pure": 16.3, "with_defects": 13.8}, "at 600 K": {"pure": 10.2, "with_defects": 9.1}, "with boundaries that limit free paths to 20 nm, at 300 K": {"pure": 5.48, "with_defects": 4.64}, "with boundaries that limit free paths to 100 nm, at 300 K": {"pure": 9.81, "with_defects": 7.6}, "with boundaries that limit free paths to 1000 nm, at 300 K": {"pure": 16.0, "with_defects": 12.2}}, "below_which_half_of_the_heat_is_carried_by_relaxation_times_at_300_K": {"frequency_THz": {"pure": 1.6}, "free_path_nm": {"pure": 190}}, "mean_scattering_rates_of_phonons_at_300_K_per_ns": {"0.5 THz": {"by_the_defects": 0.021, "by_their_mass_alone": 0.0067, "by_their_bonds_alone": 0.012, "in_the_pure_crystal": 1.9}, "1 THz": {"by_the_defects": 0.43, "by_their_mass_alone": 0.12, "by_their_bonds_alone": 0.2, "in_the_pure_crystal": 8.4}, "1.5 THz": {"by_the_defects": 4.1, "by_their_mass_alone": 0.75, "by_their_bonds_alone": 1.2, "in_the_pure_crystal": 22}, "2 THz": {"by_the_defects": 48, "by_their_mass_alone": 2.4, "by_their_bonds_alone": 12, "in_the_pure_crystal": 40}, "3 THz": {"by_the_defects": 73, "by_their_mass_alone": 6.7, "by_their_bonds_alone": 59, "in_the_pure_crystal": 120}, "4 THz": {"by_the_defects": 40, "by_their_mass_alone": 37, "by_their_bonds_alone": 48, "in_the_pure_crystal": 190}}}, "lowest_resonance": {"frequency_THz": 2.3}, "the_guest's_neighbours": [{"to": "3 O", "distance_Å": 2.13, "stretching_constant_eV_per_Å2": 10.7}, {"to": "1 O", "distance_Å": 2.14, "stretching_constant_eV_per_Å2": 8.7}, {"to": "1 O", "distance_Å": 2.15, "stretching_constant_eV_per_Å2": 7.5}], "Ga's_neighbours_in_the_pure_crystal": [{"to": "3 O", "distance_Å": 1.91, "stretching_constant_eV_per_Å2": 6.9}, {"to": "1 O", "distance_Å": 1.96, "stretching_constant_eV_per_Å2": 5.1}, {"to": "1 O", "distance_Å": 1.97, "stretching_constant_eV_per_Å2": 4.8}], "principal_stiffnesses_against_moving_that_atom_alone_eV_per_Å2": {"Ce": [21.6, 21.7, 22.6], "Ga in the pure crystal": [16.3, 19.0, 19.0]}}}, "agreement": "At 300 K, 1e20 of these defects per cm³ lower the mean conductivity by 21% in r²SCAN, 19% in HSE06 and 19% in PBEsol. So the methods agree closely on the added resistivity, whose largest value is 1.12 times the smallest. Beside that of the Ga that it replaces, the guest's mean stiffness is 15% higher in r²SCAN, 25% higher in HSE06 and 21% higher in PBEsol. In every method the change of the bonds alone scatters more than that of mass. The lowest resonance is at 2.3 THz in r²SCAN, 2.3 THz in HSE06 and 2.3 THz in PBEsol.", "structure": {"host": {"cell_in_Å": {"r²SCAN": {"a": 3.317, "c": 25.809}, "HSE06": {"a": 3.313, "c": 25.837}, "PBEsol": {"a": 3.317, "c": 25.791}}, "sites_in_r²SCAN": [["Zn", "3a", 0.0, 0.0, -0.0004], ["In", "3a", 0.0, 0.0, 0.2153], ["Ga", "3a", 0.0, 0.0, 0.4313], ["O", "3a", 0.0, 0.0, 0.0973], ["O", "3a", 0.0, 0.0, 0.3548], ["O", "3a", 0.0, 0.0, 0.507], ["O", "3a", 0.0, 0.0, 0.9232]], "starting_structure": "a calculated one from the Materials Project"}, "the_guest's_place_in_r²SCAN_as_fractions_of_the_cell": [0.0, 0.0, 0.429], "nearby_atoms_in_r²SCAN_in_Å_from_the_guest_with_x_along_a_and_y_in_the_plane_of_a_and_b": [["Ce", 0.0, 0.0, 0.0], ["O", 0.0, 0.0, -2.15], ["O", -1.86, 1.08, 0.04], ["O", 0.0, -2.15, 0.04], ["O", 1.86, 1.08, 0.04], ["O", 0.0, 0.0, 2.16], ["Zn", -1.76, 1.02, -2.55], ["Zn", 0.0, -2.04, -2.55], ["Zn", 1.76, 1.02, -2.55], ["Ga", 1.71, -2.96, 0.08], ["Ga", 1.71, 2.96, 0.08], ["Ga", -1.71, 2.96, 0.08], ["Ga", 3.42, 0.0, 0.08], ["Ga", -3.42, 0.0, 0.08], ["Ga", -1.71, -2.96, 0.08]]}, "notes": {"on all the methods": ["These values are for this defect alone, spread at random, with no clusters or precipitates. The higher concentrations may be far more than the crystal can dissolve.", "A charged defect comes with free carriers or with other defects that balance its charge, and their own scattering is left out, as is any heat that carriers conduct. For a shallow dopant, the free carriers can scatter more than the dopant does.", "The charge's pull on the ions is included only within the supercell. In 16 tests in r²SCAN, carrying it on to 11 Å by Coulomb's law typically raised the added resistivity by about 10% (from −4 to +21%), so it's probably a little low here, unless other charges screen that pull. The rates at the lowest frequencies typically rose by half, and at most nearly threefold, while some others fell. In 56 more tests it moved the lowest resonance by over 10% in about a tenth, and at most by a factor of two.", "In r²SCAN the defect has less symmetry in the small supercell than in the large one. So where HSE06 and PBEsol split neighbours or stiffnesses that are alike in r²SCAN, that's probably their small supercell's doing.", "Spin–orbit coupling is left out.", "In r²SCAN, the added resistivity at 1e20 per cm³ changes by 0.16% without the finest mesh of wavevectors, by relaxation times, and by 1.4% if the second neighbours' own force constants come from the strain alone.", "The real material's atoms are disordered, which scatters phonons strongly. This ordered model conducts much better, so a defect lowers its conductivity by a larger share.", "The pure crystal's own force constants and scattering rates were calculated once beforehand, in 1,491 core-hours, which the runs below leave out.", "VASP prints its BRMIX warning once in a charged cell's first, rough run, since that starts from neutral atoms' density. That one is harmless."]}, "run_times": ["r²SCAN relaxation in VASP, 3 runs (63 atoms): 622 to 1,577 s each on 16 vCPUs (AMD EPYC, Intel Xeon).", "r²SCAN force constants in VASP, 2 runs (63 atoms): 5,242 to 8,642 s each on 16 vCPUs (AMD EPYC).", "the change in the force constants, and the supercell's stability, 4 runs: 2 to 3 s each on 4 vCPUs (AMD EPYC, Intel Xeon).", "r²SCAN relaxation in VASP, 2 runs (175 atoms): 3,387 to 5,382 s each on 32 vCPUs (AMD EPYC, Intel Xeon).", "r²SCAN force constants in VASP, 4 runs (175 atoms): 6,723 to 14,764 s each on 32 vCPUs (AMD EPYC).", "the T-matrix, and the Boltzmann equation in phono3py, 3 runs: 197 to 222 s each on 16 vCPUs (Intel Xeon).", "the scattering's phase shifts, for any resonances, 3 runs: 61 to 72 s each on 16 vCPUs (AMD EPYC, Intel Xeon).", "HSE06 relaxation in VASP, 2 runs (63 atoms): 463 to 1,502 s each on 16 vCPUs (AMD EPYC).", "HSE06 force constants in VASP, 5 runs (63 atoms): 2,120 to 3,022 s each on 16 vCPUs (AMD EPYC).", "PBEsol relaxation in VASP (63 atoms): 563 s on 16 vCPUs (Intel Xeon).", "PBEsol force constants in VASP (63 atoms): 2,284 s on 16 vCPUs (Intel Xeon)."]}